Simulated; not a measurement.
{"material": "amorphous Ti₀.₈Si₀.₂O₂ on monolayer MoS₂", "family": "amorphous insulators on monolayer channels", "design": {"channel": "MoS2", "host": "Ti", "guest": "Si", "share": 0.2, "nitrogen": 0}, "what": "one cell of amorphous Ti₀.₈Si₀.₂O₂", "formula": "Ti28O70Si7", "method": "Quenched from the melt with the learned potential PET-MAD, which also gave the vibrations, and relaxed with its cell in r²SCAN (our DFT code). The gap with vibrations is from one snapshot, so its difference from the gap at rest is noisy. A gap is at Γ. It passes over one filled level for every 20 anions, and up to as many empty ones that are spread over fewer than ten atoms. The number of empty levels that are passed over is 1 in r²SCAN, 1 in HSE06, and in dielectric-dependent PBE0 1 at rest and 0 in the snapshot. So those four gaps may not all end on the same level. With no empty level passed over in each, and the same filled ones, the gaps would be 3.63, 4.90, 5.91 and 5.56 eV. Our DFT code is version 0.2.0, and VASP is version 6.6.1, in our patched build r10. PET-MAD gives forces in two ways, as the gradient of its energy and by a quicker direct prediction, which needn't agree with it. This cell was quenched with the gradient, and the glasses in the method's own check against measurements with the direct forces. The optical permittivity is from r²SCAN in VASP.", "check_against_measurements": {"summary": "This method failed its check, against 20 barriers for holes by photoemission on MoS₂ and WS₂ of one or more layers. A change of insulator was 1.31 eV off (root mean square), where 0.5 was allowed and predicting no change gives 1.28. The values were 1.0 eV off, and the worst, one each of TiO₂ and ZnO, 2.5 eV. Three changes of channel on silica were 0.95 eV off, against 0.57. Six conduction edges by internal photoemission were from 0.4 eV too low to 1.4 eV too high. These figures are from before hydrogen was tethered to the anions in the melt. The channel's gap, which the barrier for electrons subtracts, is unchecked, as are the density, the permittivity and the bonds.", "properties": {}}, "caveats": ["By our own rule, a cell is partly crystallised if its cations' strongest Bragg peak is over half a perfect crystal's. Glassy ones have 0.15 to 0.4 of it, and some lie between.", "The hybrid's gaps of these glasses can miss those of real films by about 2 eV either way. Silica's is 9.9 eV against a measured 8.9 (Afanas'ev and Stesmans, 2000)."], "quench_ps": 14.4, "partly_crystallised": false, "density_g_cm3": 2.764, "optical_permittivity_zz": 3.656, "gap_ev": {"r2scan": 3.736, "hse06": 4.959, "dielectric_dependent_pbe0": 5.965, "dielectric_dependent_pbe0_with_vibrations": 5.565}, "cations": {"Si": {"anions_around": 4.0, "median_bond_angstrom": 1.628}, "Ti": {"anions_around": 4.75, "median_bond_angstrom": 1.835}}, "largest_force_left_ev_angstrom": 0.049, "structure_from_learned_potential": {"lattice_angstrom": [[11.871, 0.0, 0.0], [0.0, 11.871, 0.0], [0.0, 0.0, 11.871]], "sites_fractional": [["O", 0.0707, 0.2512, 0.4994], ["Si", 0.1549, 0.1625, 0.5595], ["Ti", 0.3313, 0.9977, 0.444], ["O", 0.4828, 0.7984, 0.0786], ["Ti", 0.6817, 0.8534, 0.7618], ["Ti", 0.9377, 0.0575, 0.118], ["O", 0.9598, 0.9957, 0.9798], ["O", 0.5396, 0.3937, 0.8685], ["O", 0.4823, 0.7074, 0.2725], ["O", 0.8633, 0.2877, 0.3756], ["O", 0.2959, 0.3871, 0.0638], ["O", 0.7307, 0.9697, 0.8522], ["O", 0.9723, 0.2049, 0.103], ["Ti", 0.3077, 0.6719, 0.2694], ["O", 0.7375, 0.4651, 0.4569], ["Ti", 0.7586, 0.4661, 0.6217], ["Si", 0.7121, 0.708, 0.5192], ["Ti", 0.7138, 0.3844, 0.8957], ["Si", 0.5707, 0.7678, 0.1779], ["Ti", 0.1993, 0.5017, 0.0406], ["O", 0.4824, 0.8431, 0.4441], ["O", 0.4411, 0.602, 0.9579], ["O", 0.0605, 0.4447, 0.0518], ["O", 0.2557, 0.1263, 0.4773], ["O", 0.5854, 0.9869, 0.675], ["Ti", 0.6768, 0.0159, 0.1787], ["Ti", 0.8942, 0.6613, 0.8513], ["O", 0.6295, 0.375, 0.6338], ["O", 0.3712, 0.6336, 0.4289], ["Ti", 0.7632, 0.5674, 0.1002], ["O", 0.4706, 0.1925, 0.6979], ["O", 0.9299, 0.9548, 0.7152], ["O", 0.8788, 0.1322, 0.582], ["O", 0.1472, 0.9623, 0.8345], ["O", 0.0025, 0.5779, 0.7741], ["Ti", 0.2842, 0.9736, 0.894], ["O", 0.883, 0.3785, 0.608], ["Ti", 0.2973, 0.8336, 0.6731], ["Ti", 0.1496, 0.607, 0.7602], ["O", 0.3859, 0.7251, 0.6298], ["O", 0.3431, 0.3405, 0.8376], ["O", 0.2651, 0.8949, 0.5363], ["O", 0.661, 0.675, 0.1403], ["Ti", 0.9993, 0.9234, 0.8516], ["Ti", 0.5802, 0.9453, 0.5181], ["O", 0.5944, 0.6527, 0.4684], ["O", 0.5707, 0.7895, 0.8405], ["O", 0.227, 0.5467, 0.8889], ["O", 0.633, 0.8728, 0.2355], ["Ti", 0.225, 0.2421, 0.82], ["O", 0.4291, 0.5471, 0.7306], ["O", 0.7875, 0.7498, 0.7873], ["O", 0.5395, 0.2561, 0.4514], ["O", 0.3393, 0.8231, 0.8683], ["O", 0.9905, 0.7765, 0.8849], ["Ti", 0.5047, 0.3116, 0.5857], ["O", 0.7567, 0.4812, 0.7857], ["Ti", 0.5452, 0.2556, 0.2995], ["Ti", 0.8172, 0.9107, 0.3815], ["O", 0.4068, 0.4247, 0.5514], ["O", 0.3122, 0.0011, 0.2918], ["O", 0.5158, 0.074, 0.8636], ["Ti", 0.9917, 0.3141, 0.9977], ["O", 0.651, 0.2273, 0.8989], ["O", 0.0947, 0.2704, 0.8922], ["O", 0.8391, 0.9794, 0.2393], ["O", 0.647, 0.3577, 0.2605], ["O", 0.7742, 0.0894, 0.0682], ["O", 0.6996, 0.9891, 0.4359], ["O", 0.2032, 0.2199, 0.6731], ["Si", 0.3497, 0.2729, 0.1182], ["Ti", 0.4572, 0.7516, 0.9354], ["Ti", 0.7756, 0.4071, 0.3287], ["O", 0.8581, 0.3339, 0.9339], ["O", 0.5906, 1.0, 0.054], ["O", 0.4103, 0.2957, 0.2374], ["O", 0.6015, 0.122, 0.2538], ["O", 0.4685, 0.0456, 0.4998], ["O", 0.1736, 0.7507, 0.7212], ["O", 0.8306, 0.5069, 0.2217], ["O", 0.252, 0.1799, 0.1335], ["O", 0.6881, 0.4611, 0.0241], ["O", 0.6686, 0.816, 0.5963], ["Ti", 0.223, 0.0332, 0.1715], ["Si", 0.4855, 0.7111, 0.4146], ["Si", 0.9523, 0.0172, 0.5958], ["Ti", 0.3572, 0.565, 0.5917], ["O", 0.2351, 0.7847, 0.2868], ["O", 0.2684, 0.961, 0.0437], ["O", 0.2371, 0.5944, 0.1554], ["O", 0.9232, 0.9397, 0.4858], ["O", 0.3672, 0.9808, 0.7269], ["O", 0.0721, 0.0166, 0.1869], ["Ti", 0.9197, 0.2645, 0.5145], ["Si", 0.481, 0.0572, 0.7309], ["O", 0.7759, 0.6206, 0.5983], ["O", 0.4485, 0.237, 0.0287], ["Ti", 0.4127, 0.4855, 0.8611], ["O", 0.0844, 0.0503, 0.5934], ["Ti", 0.4835, 0.2409, 0.8822], ["Ti", 0.671, 0.072, 0.9463], ["O", 0.781, 0.763, 0.4137], ["O", 0.8585, 0.6182, 0.9919], ["O", 0.2151, 0.5414, 0.6351], ["O", 0.3056, 0.131, 0.8826]]}, "structure_after_r2scan": {"lattice_angstrom": [[11.533, -0.237, -0.191], [-0.237, 11.777, 0.391], [-0.191, 0.391, 11.772]], "sites_fractional": [["O", 0.0482, 0.2597, 0.4831], ["Si", 0.1489, 0.1833, 0.5447], ["Ti", 0.3267, 0.0262, 0.4379], ["O", 0.4838, 0.7925, 0.0838], ["Ti", 0.6913, 0.8646, 0.7731], ["Ti", 0.9475, 0.0167, 0.1098], ["O", 0.9414, 0.9271, 0.9872], ["O", 0.5334, 0.3943, 0.8761], ["O", 0.5049, 0.6984, 0.2811], ["O", 0.8223, 0.2991, 0.387], ["O", 0.2969, 0.3774, 0.0616], ["O", 0.7275, 0.9834, 0.8574], ["O", 0.9952, 0.1638, 0.0785], ["Ti", 0.3225, 0.6825, 0.2524], ["O", 0.7659, 0.5066, 0.4742], ["Ti", 0.7687, 0.4677, 0.6328], ["Si", 0.7149, 0.7119, 0.5461], ["Ti", 0.7062, 0.3822, 0.9129], ["Si", 0.5858, 0.7669, 0.1793], ["Ti", 0.1989, 0.4939, 0.0453], ["O", 0.5018, 0.8452, 0.4393], ["O", 0.4384, 0.5998, 0.9644], ["O", 0.0606, 0.4228, 0.0596], ["O", 0.2458, 0.1531, 0.4583], ["O", 0.5836, 0.9895, 0.6779], ["Ti", 0.6833, 0.0296, 0.1864], ["Ti", 0.8718, 0.6287, 0.8249], ["O", 0.6298, 0.3903, 0.6386], ["O", 0.3632, 0.6473, 0.4234], ["Ti", 0.7683, 0.5663, 0.0978], ["O", 0.4693, 0.1976, 0.694], ["O", 0.9302, 0.942, 0.7162], ["O", 0.8687, 0.1203, 0.5825], ["O", 0.1311, 0.9409, 0.8494], ["O", 0.9853, 0.5542, 0.7489], ["Ti", 0.2799, 0.9689, 0.8814], ["O", 0.8753, 0.3599, 0.6307], ["Ti", 0.2879, 0.8397, 0.6546], ["Ti", 0.1248, 0.623, 0.7702], ["O", 0.3825, 0.7345, 0.6223], ["O", 0.3342, 0.3451, 0.8307], ["O", 0.2578, 0.9054, 0.5123], ["O", 0.676, 0.6819, 0.1331], ["Ti", 0.9832, 0.8719, 0.8543], ["Ti", 0.5859, 0.9511, 0.5179], ["O", 0.5902, 0.6505, 0.5022], ["O", 0.5795, 0.7868, 0.8487], ["O", 0.2157, 0.5495, 0.8944], ["O", 0.6484, 0.8738, 0.2359], ["Ti", 0.2103, 0.2511, 0.7995], ["O", 0.4399, 0.5569, 0.7335], ["O", 0.8152, 0.7765, 0.8176], ["O", 0.5395, 0.2686, 0.4552], ["O", 0.3367, 0.8184, 0.8577], ["O", 0.0218, 0.7198, 0.8625], ["Ti", 0.4981, 0.3252, 0.5834], ["O", 0.7632, 0.489, 0.803], ["Ti", 0.5554, 0.2711, 0.3021], ["Ti", 0.8233, 0.9075, 0.3868], ["O", 0.3968, 0.4343, 0.5536], ["O", 0.3358, 0.0116, 0.2894], ["O", 0.5001, 0.0651, 0.8631], ["Ti", 0.994, 0.2956, 0.993], ["O", 0.6394, 0.2269, 0.898], ["O", 0.0778, 0.2766, 0.868], ["O", 0.8535, 0.9743, 0.2425], ["O", 0.6289, 0.4093, 0.2795], ["O", 0.7804, 0.0805, 0.065], ["O", 0.7075, 0.9932, 0.4282], ["O", 0.2057, 0.2531, 0.6472], ["Si", 0.3437, 0.2554, 0.1159], ["Ti", 0.4554, 0.7514, 0.9373], ["Ti", 0.771, 0.4394, 0.3432], ["O", 0.8473, 0.3195, 0.9514], ["O", 0.5775, 0.0184, 0.0711], ["O", 0.4121, 0.2762, 0.2351], ["O", 0.6333, 0.1539, 0.253], ["O", 0.4733, 0.0531, 0.497], ["O", 0.1565, 0.7623, 0.6924], ["O", 0.8463, 0.5182, 0.2261], ["O", 0.2443, 0.1565, 0.1263], ["O", 0.6832, 0.4485, 0.043], ["O", 0.6785, 0.8262, 0.6096], ["Ti", 0.2395, 0.9995, 0.1644], ["Si", 0.492, 0.7116, 0.4216], ["Si", 0.9568, 0.015, 0.5997], ["Ti", 0.348, 0.575, 0.5998], ["O", 0.2662, 0.8081, 0.2294], ["O", 0.2967, 0.9562, 0.032], ["O", 0.2447, 0.587, 0.1597], ["O", 0.9377, 0.9414, 0.4874], ["O", 0.3542, 0.9871, 0.7117], ["O", 0.0851, 0.9731, 0.178], ["Ti", 0.8981, 0.263, 0.521], ["Si", 0.4772, 0.0588, 0.725], ["O", 0.7834, 0.6346, 0.6423], ["O", 0.4394, 0.2226, 0.025], ["Ti", 0.4088, 0.4891, 0.8637], ["O", 0.0891, 0.0668, 0.6033], ["Ti", 0.4654, 0.2363, 0.8777], ["Ti", 0.6625, 0.0754, 0.9515], ["O", 0.783, 0.7589, 0.4327], ["O", 0.8597, 0.6004, 0.9786], ["O", 0.2108, 0.5508, 0.6564], ["O", 0.2902, 0.1337, 0.8601]]}, "run_times": ["r²SCAN and HSE06 on the channel in our DFT code, 2 runs (3 to 12 atoms): 8 to 30 s each on 16 vCPUs (AMD EPYC, Intel Xeon).", "melt and quench of the film with PET-MAD, 16 runs (132 atoms): 990 to 1,675 s each on 4 vCPUs (AMD EPYC, Intel Xeon).", "relaxation of the sheet on the film with PET-MAD and D3, 16 runs (168 atoms): 290 to 605 s each on 4 vCPUs (AMD EPYC, Intel Xeon).", "r²SCAN+rVV10 relaxation of the stack in our DFT code, 16 runs (168 atoms): 79 to 251 s each on 16 vCPUs (AMD EPYC, Intel Xeon).", "melt, quench and vibrations of the glass with PET-MAD, on its energy's gradient, 6 runs (105 atoms): 3,309 to 5,382 s each on 4 vCPUs (AMD EPYC, Intel Xeon).", "r²SCAN relaxation of the glass in our DFT code, 6 runs (105 atoms): 160 to 700 s each on 16 vCPUs (AMD EPYC).", "levels of the glass in our DFT code, once with HSE06 and twice with dielectric-dependent PBE0, 6 runs (105 atoms): 289 to 649 s each on 16 vCPUs (AMD EPYC, Intel Xeon)."]}